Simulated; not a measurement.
{"formula": "Mn4Co8Ge3Si", "space_group": "R-3m", "property": "plasma frequency and Fermi velocity", "method": {"name": "r²SCAN", "program": "The DFT code and BoltzTraP2 26.3.1", "known_error": "In our tests on 28 metals, its plasma frequencies missed the measured ones by 13% in the median and were mostly too high, most of all in the magnets Fe and FeSn, at 1.7 and 2.6 times the measured."}, "notes": ["BoltzTraP2 interpolated the bands from 14730 irreducible k-points. The sums over the Fermi surface are at 300 K, without spin–orbit coupling. The plasma frequency is Drude's, unscreened. All electrons are taken to have one mean free path λ, which isn't calculated. Correlations that make electrons heavier are left out.", "These are the figures of the magnetic order that is given, and can change much with that order.", "The remaining notes are on the crystal's structure and ground state.", "r²SCAN puts the magnetic metals Cr, Fe and Co too low in energy beside many of their compounds, so one that has been made can seem unstable, most of all where that element is among its competing phases.", "r²SCAN can give a metal moments that are too large, or that the real one lacks, and can choose the wrong order."], "values": {"plasma_frequency_eV": 4.45, "rms_fermi_velocity_1e5_m_per_s": 5.43, "resistivity_times_mean_free_path_1e-16_ohm_m2": 14.3, "lowest_plasma_frequency_eV": 4.14, "highest_plasma_frequency_eV": 4.59, "resistivity_times_mean_free_path_along_best_axis_1e-16_ohm_m2": 13.4, "resistivity_times_mean_free_path_along_worst_axis_1e-16_ohm_m2": 16.5, "spin_polarisation_of_current_percent": 99}, "structure": {"cell": {"a": 4.001, "c": 39.226}, "sites": [["Mn", "6c", 0, 0, 0.1257], ["Mn", "6c", 0, 0, 0.3754], ["Co", "6c", 0, 0, 0.063], ["Co", "6c", 0, 0, 0.1867], ["Co", "6c", 0, 0, 0.3124], ["Co", "6c", 0, 0, 0.4388], ["Ge", "3a", 0, 0, 0], ["Ge", "6c", 0, 0, 0.2496], ["Si", "3b", 0, 0, 0.5]], "relaxed_in": "r²SCAN", "starting_structure": "a guess, made by putting other elements into another crystal's structure, and relaxing or resizing it with learned potentials"}, "ground_state": {"method": "r²SCAN", "program": "dft", "energy_above_hull_meV_per_atom": 1, "magnetic_order": "ferromagnetic"}, "notes_on_the_results": {"notes": ["The plasma frequency is 4.59 eV in the ab plane and 4.14 along c, with a root mean square of 4.45.", "The resistivity times λ is 13.4 × 10⁻¹⁶ Ω m² in the ab plane and 16.5 along c, with a harmonic mean of 14.3.", "The mean plasma frequency is 4.43 eV for the majority spin and 0.35 eV for the minority spin, which add in squares. In these sums the two spins have 0.27 and 0.02 states per eV and atom, with root-mean-square velocities of 5.59 and 1.74 × 10⁵ m/s. With one relaxation time, the current's spin polarisation is 99%, in favour of the majority spin."]}, "run_times": {"this_property": ["r²SCAN single point with band energies, 99 runs (16 atoms, 1,352 k-points, spin-polarised): from 40 s (bands at 160 k-points) to 1.8 min (bands at 298 k-points) on 16 vCPUs (AMD EPYC), summing to 2.0 h.", "BoltzTraP2, band interpolation and Boltzmann transport, 5 runs (16 atoms, 17 bands): from 9 s (49 irreducible k-points) to 46 s (2,475 irreducible k-points) on 4 vCPUs (Intel Xeon), summing to 92 s.", "BoltzTraP2, band interpolation and Boltzmann transport, 2 runs (16 atoms, 17 bands): 3.5 min (6,860 irreducible k-points) and 18 min (14,730 irreducible k-points) on 32 vCPUs.", "Together these used 44 vCPU-hours."]}}